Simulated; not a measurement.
{"formula": "Ti6Co5Cu", "space_group": "Immm", "property": "Bader charges", "method": {"name": "r²SCAN, with Bader's analysis of the density", "program": "our DFT code", "known_error": "In our tests on over 100 crystals, our DFT code's and VASP's mean charges of an element differed by 0.01 e in the median, and by about 0.3 e at most, in perchlorates, where our DFT code's match a calculation with all the electrons."}, "notes": ["A Bader charge is not an oxidation state: in a salt it's usually smaller, and in an alloy it also counts how the atoms share the space.", "Our own script averages the atoms' charges, and gives any maximum of the density on a bond between two like atoms of a non-metal or metalloid to those atoms.", "Electrons between the atoms, as in an electride, count as an atom's unless the density has a maximum there.", "The remaining notes are on the crystal's structure and ground state.", "r²SCAN puts the magnetic metals Cr, Fe and Co too low in energy beside many of their compounds, so one that has been made can seem unstable, most of all where that element is among its competing phases.", "r²SCAN can give a metal moments that are too large, or that the real one lacks, and can choose the wrong order."], "structure": {"cell": {"a": 4.248, "b": 6.001, "c": 12.742}, "sites": [["Ti", "4g", 0, 0.2469, 0], ["Ti", "8l", 0, 0.2512, 0.3321], ["Co", "2b", 0, 0.5, 0.5], ["Co", "4i", 0, 0, 0.1668], ["Co", "4j", 0.5, 0, 0.334], ["Cu", "2c", 0.5, 0.5, 0]], "relaxed_in": "r²SCAN", "starting_structure": "a calculated one from the Alexandria database"}, "values": {"mean_charges_e": {"Ti": 1.31, "Co": -1.34, "Cu": -1.18}, "mean_basin_volumes_Å3": {"Ti": 10.1, "Co": 17.1, "Cu": 16.3}}, "ground_state": {"method": "r²SCAN", "program": "our DFT code", "energy_above_hull_meV_per_atom": 27, "magnetic_order": "ferromagnetic"}, "run_times": {"this_property": ["Our DFT code, r²SCAN single point with Bader charges (12 atoms, 512 k-points, spin-polarised): 67 s on 16 vCPUs (AMD EPYC)."]}}